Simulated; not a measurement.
{"formula": "SrTe3", "space_group": "Pnma", "property": "orbital make-up of the electronic states", "method": {"name": "r²SCAN+rVV10, with Löwdin's projections of the states", "program": "our DFT code", "known_error": "In our tests on 61 crystals, our DFT code and VASP agreed within 0.05 eV on a centre and 1 point on a share nine times in ten, but another choice of orbitals often changes a share by 10 to 60% of itself, and typically moves a centre by 0.1 eV, or by 0.3 for an early metal's d and 0.7 for a metal's p."}, "notes": ["Our DFT code projects the states on free atoms' orbitals, made orthogonal by Löwdin's method, and our own script averages over energy, so counts and shares are approximate.", "A shell's centre is the mean energy of the middle 80% of its filled states, over all its element's atoms, and its marks are the means around their 10% and 90% points. Its count includes its share of the bonds, so a formally empty shell has one too.", "Energies are from the valence-band top, and states are counted down to −17 eV. A shell may have gaps between its marks, so its centre is a mean and needn't be a level. Weight in a distant band can pull a mark far out, and the centre too.", "The shares of the highest filled and the lowest empty state are means over any states that are degenerate with them. Those within 0.3 eV can differ, since a flatter band nearby can outweigh that state.", "The rest of the states lies in shells that aren't named, such as most elements' outer s, or in no orbital, as between the atoms. Most metals' empty p shells aren't projected on, so their neighbours' counts and shares take in part of that weight.", "The empty d shell of Sr is projected on for the shares, and not for the counts.", "The d shell of Sr is wide enough to take in part of the neighbours' states, so its weight in the filled states can be too high.", "These states are calculated without spin–orbit coupling, which would split Te 5p.", "The remaining notes are on the crystal's structure and ground state.", "Without spin–orbit coupling, a narrow gap in r²SCAN+rVV10 of a compound of Sb, Te, Hg or Tl can be too wide as well as too narrow."], "caution": "The crystal's structure or ground state is in some doubt; see the notes after the results.", "values": {"filled_shells": {"Te 5s": {"electrons_per_atom": 1.9, "centre_eV": -10.45, "lower_mark_eV": -12.3, "upper_mark_eV": -7.4}, "Te 5p": {"electrons_per_atom": 4.5, "centre_eV": -2.0, "lower_mark_eV": -4.3, "upper_mark_eV": -0.4}}, "shares_within_0.3_eV_of_the_valence_band_top_percent": {"Te 5p": 88, "Sr 4d": 8, "Te 5s": 1, "the rest": 3}, "shares_within_0.3_eV_of_the_conduction_band_bottom_percent": {"Te 5p": 74, "Sr 4d": 11, "Te 5s": 8, "the rest": 7}, "shares_of_the_highest_filled_state_percent": {"Te 5p": 87, "Sr 4d": 10, "Te 5s": 1, "the rest": 3}, "shares_of_the_lowest_empty_state_percent": {"Te 5p": 69, "Sr 4d": 11, "Te 5s": 11, "the rest": 8}}, "structure": {"cell": {"a": 8.19, "b": 8.173, "c": 8.887}, "sites": [["Sr", "4c", 0.0697, 0.25, 0.1212], ["Te", "4c", 0.0909, 0.25, 0.7402], ["Te", "8d", 0.2399, 0.0034, 0.3852]], "relaxed_in": "r²SCAN+rVV10", "starting_structure": "a calculated one from the Alexandria database"}, "ground_state": {"method": "r²SCAN+rVV10", "program": "our DFT code", "energy_above_hull_meV_per_atom": 101, "magnetic_order": "none"}, "notes_on_the_results": {"notes": ["The remaining notes are on the crystal's structure and ground state.", "Another structure of this formula, one built by analogy with a form of BaTe₃, in space group P4/mbm, lies 18 meV per atom below the crystal."]}, "run_times": {"this_property": ["Our DFT code, r²SCAN+rVV10 single point with density of states, 2 runs (16 atoms, 3×3×3 k-mesh, 7×7×7 k-mesh for the density of states): 60 to 74 s each on 16 vCPUs (Intel Xeon).", "Of these, the runs added for the analysis of the shells (methods run: r²SCAN+rVV10) used 20 vCPU-minutes.", "Of these, the runs added for the analysis of the band edges (methods run: r²SCAN+rVV10) used 16 vCPU-minutes.", "A calculation may also rest on runs that weren't added for it."]}}